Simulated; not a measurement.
{"formula": "Tl2CrPaS4", "space_group": "P2/m", "property": "electric field gradients and quadrupole couplings", "method": {"name": "r²SCAN", "program": "dft", "known_error": "In our tests on 74 crystals, none a known magnet or with a U, 83 quadrupole couplings lay typically 10% from the measured ones, but small ones can be far off, and in four salts with nearly degenerate d orbitals Fe's Mössbauer splittings were mostly 1.6 to 3 times too large."}, "notes": ["The gradients are for atoms at rest. Vzz is the tensor's principal value of largest size. A coupling is the size of eQVzz/h, for the isotope's tabulated quadrupole moment Q (Stone, IAEA, INDC(NDS)-0833, 2021). A site's number counts its element's sites in the structure's order.", "Spin–orbit coupling is left out, which can move the gradients at and beside Tl and Pa. In our tests it moved some heavy elements' by next to nothing, and Bi's in Bi₂Se₃ by over half.", "We haven't compared a gradient at Tl1 and Tl2 with measurement, so the known error doesn't cover it.", "The gradients are those of the magnetic state, whose order, uneven filling of the orbitals or slight distortion can give a site a gradient or an asymmetry that the structure's symmetry forbids. Where it makes a site's atoms differ, the largest is given. An NQR line leaves out the hyperfine field of that order, which would split it.", "The remaining notes are on the crystal's structure and ground state.", "Few compounds of Pa have been made, so a missing competing phase is likelier than usual.", "A partly filled 5f shell has several states in r²SCAN, and a calculation can end in one that is up to 0.1 eV per atom above the lowest, with another gap and another ranking of the magnetic orders.", "r²SCAN puts the filled 5f levels of protactinium too high and the empty ones too low, which can close a gap, and then makes its magnetic order unreliable.", "Without a U, r²SCAN can turn an insulating sulfide or selenide with moments into a metal, as r²SCAN did GaV₄S₈ in our tests, though most such metals had no gap in HSE06 either.", "r²SCAN can give a metal moments that are too large, or that the real one lacks, and can choose the wrong order."], "caution": "Some of these results are doubtful; see the notes after them.", "structure": {"cell": {"a": 6.595, "b": 3.842, "c": 8.83, "beta": 118.84}, "sites": [["Tl", "1a", 0, 0, 0], ["Tl", "1e", 0.5, 0.5, 0], ["Cr", "1c", 0, 0, 0.5], ["Pa", "1h", 0.5, 0.5, 0.5], ["S", "2m", 0.4705, 0, 0.7035], ["S", "2n", 0.0318, 0.5, 0.3235]], "relaxed_in": "r²SCAN", "starting_structure": "a calculated one from the Alexandria database"}, "values": {"sites": {"Tl1": {"Vzz_1e21_V_per_m2": 6.26, "asymmetry": 0.69}, "Tl2": {"Vzz_1e21_V_per_m2": -6.24, "asymmetry": 0.31}, "Cr": {"Vzz_1e21_V_per_m2": -2.98, "asymmetry": 0.33, "isotope": "53Cr", "quadrupole_coupling_size_MHz": 10.8, "highest_NQR_line_MHz": 5.51}, "Pa": {"Vzz_1e21_V_per_m2": null}, "S1": {"Vzz_1e21_V_per_m2": 3.71, "asymmetry": 0.5, "Vzz_axis": "at 78° to its shortest bond (to Pa)", "isotope": "33S", "quadrupole_coupling_size_MHz": 6.22, "highest_NQR_line_MHz": 3.24}, "S2": {"Vzz_1e21_V_per_m2": -4.47, "asymmetry": 0.13, "Vzz_axis": "towards a neighbouring Pa", "isotope": "33S", "quadrupole_coupling_size_MHz": 7.51, "highest_NQR_line_MHz": 3.76}}}, "ground_state": {"method": "r²SCAN", "program": "dft", "energy_above_hull_meV_per_atom": 65, "magnetic_order": "ferromagnetic", "kind_of_order_is_decided_in_this_method": false}, "notes_on_the_results": {"notes": ["In 10²¹ V/m², Vzz comes out as +11.7 (asymmetry 0.99) at Pa. That isn't given as a value, since the f shell may be partly filled, and this calculation can't be relied on for which of its orbitals are filled.", "By Löwdin's projections, S1's p orbital along the axis of Vzz holds 1.50 electrons, and the two across it 1.52 each on average; S2's p orbital along the axis of Vzz holds 1.57 electrons, and the two across it 1.55 each on average. These counts move charge from anions to cations, so they compare only between sites with like neighbours, and to about 0.03 electron. In our tests an imbalance of under 0.2 electron followed the gradient poorly.", "At Tl1, Tl2 and Cr, a coarser mesh of k-points may change the gradient by up to a quarter, or by 0.04 × 10²¹ V/m² where it is small.", "Where the asymmetry is near 1, Vzz's sign and axis say little.", "The remaining notes are on the crystal's structure and ground state.", "The crystal's relaxation moved far from the starting structure.", "The ground state's moments on protactinium are the spins alone, without the orbital moments that spin–orbit coupling brings. The real moments on protactinium, and their order, may be quite different, or they may vanish.", "The magnetic order is undecided, since the lowest states are too close to rank with confidence.", "Spin–orbit coupling takes the ground state's density of states at the Fermi level from 0.27 to 0.32 per eV per atom."]}, "run_times": {"this_property": ["r²SCAN single point with electric field gradients, 2 runs (8 atoms, spin-polarised): 63 s (960 k-points) and 2.4 min (2,080 k-points) on 16 vCPUs (Intel Xeon).", "r²SCAN single point (8 atoms, 560 k-points, spin-polarised): 68 s on 16 vCPUs (Intel Xeon).", "Together these used 74 vCPU-minutes."]}}